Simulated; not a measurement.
{"formula": "Sc10As3P3", "space_group": "P-62m", "property": "altermagnetism and spin splitting", "method": {"name": "r²SCAN", "program": "dft", "known_error": "Its classing of a given order agreed with a second analysis for all 137 antiferromagnets in our tests, and r²SCAN overstated the largest splitting by 40% in the one metal that we set against photoemission (Yang et al., arXiv:2405.12575)."}, "caution": "The crystal's structure or ground state is in some doubt; see the notes after the results.", "values": {"is_altermagnet": true, "largest_spin_moment_within_a_sphere_μB": 0.23, "wave_type": "i", "mean_splitting_in_the_top_1_eV_of_filled_states_eV": 0.002, "mean_splitting_in_the_bottom_1_eV_of_empty_states_eV": 0.003, "largest_splitting_in_those_filled_states_eV": 0.02, "largest_spin_polarisation_of_a_current_percent": 0, "is_clearly_below_other_sorts_of_order": false, "best_other_order_less_best_altermagnet_meV_per_magnetic_atom": 1.2}, "structure": {"cell": {"a": 7.829, "c": 5.628}, "sites": [["Sc", "3f", 0.2504, 0, 0], ["Sc", "3g", 0.7493, 0, 0.5], ["Sc", "4h", "1/3", "2/3", 0.2545], ["As", "3f", 0.614, 0, 0], ["P", "3g", 0.3823, 0, 0.5]], "relaxed_in": "r²SCAN", "starting_structure": "a calculated one from the Alexandria database"}, "ground_state": {"method": "r²SCAN", "program": "dft", "energy_above_hull_meV_per_atom": 22, "magnetic_order": "antiferromagnetic", "kind_of_order_is_decided_in_this_method": false}, "notes_on_the_results": {"notes": ["In the calculated order, spins are parallel out to 2.86 Å, and opposed in all of the Sc3–Sc3 pairs at 4.52 Å and in all at 5.30 Å. An element's sites are numbered as they come in the structure. The real crystal's pattern can be another.", "It is an altermagnet, of i-wave type. No translation or inversion takes one spin's atoms to the other's, but a twofold rotation does. So the two spins' bands are split, with a sign that changes across six surfaces through Γ. Of the orders that were searched, the best that isn't an altermagnet lies within 4 meV per magnetic atom of it, which is too close to rank. An order that alternates from cell to cell is no altermagnet. For each of the 3 distinct ways to double the cell, the one that is most like this order was also run, with no atom moved from this order's own relaxed structure. The lowest of those, which alternates across the (101) planes, lies within 4 meV per magnetic atom of it, which is too close to rank. The energy that is given for the best other order counts the lowest of the doubled cells too.", "The splittings leave out spin–orbit coupling, and are between each band and the same band of the other spin at its k-point. A mean splitting is over a mesh of 251 k-points that is skewed to keep off the planes where symmetry allows no splitting. The largest splitting found in the top 1 eV of the filled states is 0.020 eV, between −0.05 and −0.02 eV from the Fermi level, at a point near k = (0.26, 0.12, 0.28). Bands are paired in order of energy, which understates a splitting where they cross. By its symmetry, a current is unpolarised in every direction. Here k is in the reciprocal axes of the conventional cell.", "The remaining notes are on the crystal's structure and ground state.", "The magnetic order is undecided, since the lowest states are too close to rank with confidence. DFT often gives a metal weak moments that the real one lacks, so this one's may not be real."]}, "run_times": {"this_property": ["r²SCAN single point with band energies (16 atoms, 441 k-points, bands at 125 k-points, spin-polarised): 59 s on 16 vCPUs (AMD EPYC).", "r²SCAN single point, 4 runs (spin-polarised): from 23 s (16 atoms, 288 k-points) to 4.2 min (32 atoms, 144 k-points) on 16 vCPUs (AMD EPYC), summing to 7.4 min.", "Together these used 2.2 vCPU-hours."]}}